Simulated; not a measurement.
{"formula": "Li3USn2Se6", "space_group": "C2/m", "property": "magnetic ground state among collinear orders", "method": {"name": "r²SCAN", "program": "dft", "known_error": "On compounds of Ce, Yb and the actinides in our tests, it told rightly whether a magnet has a net moment or is an antiferromagnet in 29 of 41, and gave moments to 30 of 43 that have no magnetic order. Its competing phases and elements may have used any of our builds. Put on one zero, their energies agreed within 0.13 meV per atom in nine of ten, but about one magnetic run in fifty ended in another state."}, "notes": ["The moments are spins alone, and a site's is that within a sphere whose radius is about 0.4 of its atom's shortest bond.", "A label such as Se1 counts that element's sites, in the structure's order.", "The values with spin–orbit coupling rest on a further run, with no atom moved and the spins started along c. All the others leave it out. A small change in an actinide's spin doesn't show that the coupling matters little.", "A partly filled 5f shell has several states in r²SCAN, and a calculation can end in one that is up to 0.1 eV per atom above the lowest, with another gap and another ranking of the magnetic orders.", "The moments on uranium are the spins alone, without the orbital moment, which opposes the spin and is usually as large or larger. The real moments on uranium, and their order, may be quite different, or they may vanish.", "r²SCAN puts the filled 5f levels of uranium too high and the empty ones too low, so the real gap may be much wider than r²SCAN's."], "caution": "Some of these results are doubtful; see the notes after them.", "structure": {"cell": {"a": 7.241, "b": 12.625, "c": 6.796, "beta": 110.49}, "sites": [["Li", "2a", 0, 0, 0], ["Li", "4g", 0, 0.3431, 0], ["U", "2d", 0, 0.5, 0.5], ["Sn", "4h", 0, 0.1687, 0.5], ["Se", "4i", 0.2668, 0, 0.7455], ["Se", "8j", 0.2387, 0.3446, 0.7544]], "relaxed_in": "r²SCAN", "starting_structure": "a calculated one from the Alexandria database"}, "values": {"magnetic_order": "antiferromagnetic", "kind_of_order_is_decided_in_this_method": true, "net_moment_μB_per_formula_unit": 0.0, "site_moments_μB": {"U": [1.41, -1.41], "Se1": [0.06, -0.06], "Se2": [0.06, -0.06]}, "with_spin_orbit": {"sizes_of_spin_moments_μB": {"U": 1.26}}, "without_it_on_the_same_k_points": {"sizes_of_spin_moments_μB": {"U": 1.41}}, "list_of_orders": [{"order": "the ground state's order (spins opposed in all of the U–U pairs at 6.80 Å, none at 7.24 Å and all at 7.28 Å)", "energy_meV_per_magnetic_atom": -5.3}, {"order": "spins opposed in none of the U–U pairs at 6.80 Å, all at 7.24 Å and half at 7.28 Å", "energy_meV_per_magnetic_atom": -4.8}, {"order": "spins opposed in all of the U–U pairs at 6.80 Å, all at 7.24 Å and half at 7.28 Å", "energy_meV_per_magnetic_atom": -4.5}, {"order": "spins opposed in all of the U–U pairs at 6.80 Å, none at 7.24 Å and none at 7.28 Å", "energy_meV_per_magnetic_atom": -3.6}, {"order": "parallel spins", "energy_meV_per_magnetic_atom": 0}]}, "ground_state": {"method": "r²SCAN", "program": "dft", "energy_above_hull_meV_per_atom": 34}, "notes_on_the_results": {"notes": ["By their coarse meshes of k-points, the list's energies can be several meV off.", "Spins are opposed in all of the U–U pairs at 6.80 Å and in none at 7.24 Å. With its spins parallel, the net moment is 1.00 μB per formula unit, which counts the spin outside the spheres too.", "This is the lowest state found from seven collinear starts. The list's distances and energies, per U, are from rougher runs with fewer k-points, on the structure relaxed from parallel spins. With the full k-points, and relaxed only where that promised a gain, this state lies 5.1 meV per U below parallel spins. Relaxing this order promised next to no gain, so its structure is the one to which the parallel start relaxed. The list leaves out further states, from −3.5 up.", "The ground state's band edges weren't searched for again with spin–orbit coupling, so its gap with that may be too wide."]}}